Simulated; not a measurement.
{"formula": "Na2ScNpS4", "space_group": "P2/m", "property": "Bader charges", "method": {"name": "r²SCAN, with Bader's analysis of the density", "program": "our DFT code", "known_error": "In our tests on over 100 crystals, our DFT code's and VASP's mean charges of an element differed by 0.01 e in the median, and by about 0.3 e at most, in perchlorates, where our DFT code's match a calculation with all the electrons."}, "notes": ["A Bader charge is not an oxidation state: in a salt it's usually smaller, and in an alloy it also counts how the atoms share the space.", "Our own script averages the atoms' charges, and gives any maximum of the density on a bond between two like atoms of a non-metal or metalloid to those atoms.", "The values leave out spin–orbit coupling.", "The remaining notes are on the crystal's structure and ground state.", "A partly filled 5f shell has several states in r²SCAN, and a calculation can end in one that is up to 0.1 eV per atom above the lowest, with another gap and another ranking of the magnetic orders.", "The ground state's moments on neptunium are the spins alone, without the orbital moments that spin–orbit coupling brings. The real moments on neptunium, and their order, may be quite different, or they may vanish.", "r²SCAN puts the filled 5f levels of neptunium too high and the empty ones too low, so the real gap may be much wider than r²SCAN's.", "With spin–orbit coupling a gap in r²SCAN is usually too narrow, so it needn't be nearer the real one than the gap without.", "r²SCAN can choose the wrong magnetic order, or give one to a crystal that really has none."], "caution": "The crystal's structure or ground state is in some doubt; see the notes after the results.", "structure": {"cell": {"a": 6.813, "b": 3.928, "c": 6.988, "beta": 108.93}, "sites": [["Na", "1a", 0, 0, 0], ["Na", "1e", 0.5, 0.5, 0], ["Sc", "1f", 0, 0.5, 0.5], ["Np", "1g", 0.5, 0, 0.5], ["S", "2m", 0.2254, 0, 0.7212], ["S", "2n", 0.2392, 0.5, 0.2711]], "relaxed_in": "r²SCAN", "starting_structure": "a calculated one from the Alexandria database"}, "values": {"mean_charges_e": {"Na": 0.87, "Sc": 1.89, "Np": 1.87, "S": -1.37}, "mean_basin_volumes_Å3": {"Na": 9.3, "Sc": 10.6, "Np": 20.3, "S": 31.8}}, "ground_state": {"method": "r²SCAN", "program": "our DFT code", "energy_above_hull_meV_per_atom": 25, "magnetic_order": "ferromagnetic", "kind_of_order_is_decided_in_this_method": false}, "notes_on_the_results": {"notes": ["The remaining notes are on the crystal's structure and ground state.", "The magnetic order is undecided, since the states that were compared may fill their orbitals differently."]}, "run_times": {"this_property": ["Our DFT code, r²SCAN single point with Bader charges (8 atoms, 240 k-points, spin-polarised): 24 s on 16 vCPUs (Intel Xeon)."]}}